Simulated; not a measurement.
{"formula": "BaPt2Sn2", "space_group": "P2_1/m", "property": "surface energy and work function", "of": {"face": "(0 1 0)", "termination": "BaPt2Sn2, with BaPt2Sn2 at 2.38 Å beneath it as cut"}, "method": {"name": "r²SCAN on a slab", "program": "dft", "known_error": "In our r²SCAN tests, work functions were 0.2 eV too low on average and up to 0.7 (37 faces of 16 crystals), and five elements' mean surface energies within 21% of measurement; compounds' are untested."}, "notes": ["The surface stress is rough: in our test on one face of a metal, it went from 0.8 to 1.9 N/m with the mesh and the thickness.", "The cut breaks 11.7 Ba–Pt (3.56 to 3.69 Å), 11.7 Ba–Sn (3.56 to 3.76 Å), 7.8 Pt–Sn (2.71 to 2.72 Å), 2.0 Pt–Pt (2.97 Å) and 2.0 Sn–Sn (3.36 Å) bonds per nm², for the two new faces together.", "The slab is bare and stoichiometric. A learned potential (PET-OMat) chose its cut and starting positions, from which r²SCAN relaxed it. A reconstruction may have been missed, and no other thickness was tried.", "The values leave out spin–orbit coupling."], "values": {"surface_energy_J_per_m2": 0.82, "work_function_eV": 3.69, "tensile_surface_stress_averaged_over_directions_N_per_m": 1.9, "outer_atoms_move_out_from_slab_middle_A": {"Ba": 0.05, "Pt": {"least": -0.29, "greatest": -0.14}, "Sn": {"least": 0.08, "greatest": 0.27}}}, "structure": {"cell": {"a": 4.856, "b": 4.75, "c": 10.528, "beta": 92.37}, "sites": [["Ba", "2e", 0.2362, 0.25, 0.2469], ["Pt", "2e", 0.266, 0.25, 0.6259], ["Pt", "2e", 0.8168, 0.25, 0.0048], ["Sn", "2e", 0.3024, 0.25, 0.8866], ["Sn", "2e", 0.7549, 0.25, 0.5009]], "relaxed_in": "r²SCAN", "starting_structure": "a calculated one from the Open Quantum Materials Database", "slab": {"atoms": 30, "thickness_A": 14.2, "surface_cell": {"a": 4.86, "b": 10.53, "gamma": 92.4}}}, "ground_state": {"method": "r²SCAN", "program": "dft", "energy_above_hull_meV_per_atom": 0, "magnetic_order": "none"}, "run_times": {"this_property": ["The learned potential PET-OMat, first guess at the structure, which DFT may not use (10 atoms): 12 s on 4 vCPUs (AMD EPYC).", "The learned potential PET-OMat, screening and relaxations of candidate slabs, 3 runs (at most 112 atoms): from 28 s (1 face) to 6.5 min (15 faces) on 16 vCPUs (AMD EPYC), summing to 7.9 min.", "r²SCAN relaxation in a fixed cell, 5 runs (cell with vacuum): from 37 s (30 atoms, 32 k-points, 5 steps) to 74 s (30 atoms, 32 k-points, 9 steps) on 16 vCPUs (AMD EPYC), summing to 4.3 min.", "r²SCAN single point, 9 runs: from 17 s (10 atoms, 1,008 k-points) to 92 s (40 atoms, 64 k-points, cell with vacuum) on 16 vCPUs, summing to 6.7 min.", "Together these used 5.0 vCPU-hours.", "These runs were for 5 cuts of its faces together."]}}